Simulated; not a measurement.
{"formula": "Ba2Pd2Zn", "space_group": "R-3m", "property": "relaxed structure and formation energy", "method": {"name": "r²SCAN+rVV10", "program": "dft", "known_error": "On layered crystals in our tests, it missed measured formation enthalpies by 0.08 eV per atom and volumes by 1.9% on average. Its competing phases and elements may have used any of our builds. Put on one zero, their energies agreed within 0.13 meV per atom in nine of ten, but about one magnetic run in fifty ended in another state."}, "notes": ["A learned potential took the relaxation's first steps, and DFT finished it. No distortion of lower symmetry was looked for, except any that an order of spins or orbitals brings, so the crystal may be unstable against one.", "The hull is built from a list of measured and predicted phases of these elements, in the same method. Most of those were relaxed by a learned potential and then loosely by DFT, which in a few left the potential's cell as it was.", "In our tests the cohesive energies of 22 transition metals missed by 0.4 eV per atom on average, and a compound carries its elements' errors in proportion.", "The states at the Fermi level are averaged over about 0.1 eV."], "caution": "Some of these results are doubtful; see the notes after them.", "structure": {"cell": {"a": 4.414, "c": 29.216}, "sites": [["Ba", "6c", 0, 0, 0.4215], ["Pd", "6c", 0, 0, 0.3125], ["Zn", "3a", 0, 0, 0]], "relaxed_in": "r²SCAN+rVV10", "before_relaxation": {"source": "a calculated one from the Alexandria database", "space_group": "R-3m", "cell": {"a": 4.482, "c": 29.621}, "sites": [["Ba", "6c", 0, 0, 0.4216], ["Pd", "6c", 0, 0, 0.3121], ["Zn", "3a", 0, 0, 0]]}}, "values": {"formation_energy_eV_per_atom": -0.483, "energy_above_hull_meV_per_atom": 55, "cohesive_energy_eV_per_atom": 3.49, "band_gap_eV": 0.0, "states_at_fermi_level_per_eV_per_atom": 0.65, "unenhanced_sommerfeld_coefficient_mJ_per_K2_per_mol_of_atoms": 1.52, "density_g_per_cm3": 5.59, "volume_Å3_per_atom": 32.87, "magnetic_order": "none", "dimensions_of_bonding": 2, "is_polar": false, "nearest_neighbours_Å": {"Pd–Zn": 2.62, "Ba–Pd": 3.19}, "neighbours": {"Ba": "4 Pd (1 at 3.19 and 3 at 3.22 Å)", "Pd": "3 Zn at 2.62 Å, 3 Pd at 2.83 Å and 4 Ba (1 at 3.19 and 3 at 3.22 Å)", "Zn": "6 Pd at 2.62 Å"}, "shortest_distances_of_other_pairs_Å": {"Ba–Zn": 3.62}, "lowest_mixture_of_other_formulas": [{"formula": "BaPdZn", "space_group": "P6_3/mmc", "share_of_atoms": 0.467, "formation_energy_eV_per_atom": -0.521, "structure_is_from": "OQMD"}, {"formula": "Ba5Pd4", "space_group": "Pnma", "share_of_atoms": 0.4, "formation_energy_eV_per_atom": -0.52, "structure_is_by_analogy": true}, {"formula": "BaPd3Zn2", "space_group": "P6/mmm", "share_of_atoms": 0.133, "formation_energy_eV_per_atom": -0.648, "structure_is_from": "Alexandria"}], "energy_above_that_mixture_meV_per_atom": 55}, "notes_on_the_results": {"notes": ["The strongest bonds, judged by their lengths, form layers, and the shortest contact between those is Ba–Ba at 4.59 Å.", "The formation energy is relative to bcc Ba, fcc Pd (ferromagnetic in r²SCAN+rVV10, unlike the real metal; the moments lower that metal by about 10 meV per Pd atom) and hcp Zn.", "Another structure of this formula, one built by analogy with a form of Eu₂Pd₂Zn, in space group Immm, lies 28 meV per atom below the crystal. That structure has a formation energy of −0.511 eV per atom and 26.1 Å³ per atom, and is listed with 5 atoms in its primitive cell. On its own mesh of k-points, that structure's gap is zero in r²SCAN+rVV10.", "No lower state came from starting with parallel spins.", "The Ba–Ba contact of 4.59 Å isn't counted as a bond, but is at most 5% longer than the bonds in Ba metal, so the crystal's bonding may well be three-dimensional after all."]}, "run_times": {"relaxation_and_ground_state": ["The learned potential PET-MAD, first guess at the structure, which DFT may not use (5 atoms): 10 s on 4 vCPUs (AMD EPYC).", "r²SCAN+rVV10 single point, 5 runs (5 atoms): from 6 s (242 k-points, light settings) to 25 s (242 k-points, spin-polarised, light settings) on 4 vCPUs (Intel Xeon), summing to 67 s.", "r²SCAN+rVV10 relaxation (5 atoms, 121 k-points, 6 steps): 15 s on 4 vCPUs (Intel Xeon).", "r²SCAN+rVV10 relaxation (5 atoms, 338 k-points, 5 steps): 8 s on 16 vCPUs (Intel Xeon).", "r²SCAN+rVV10 single point with band energies (5 atoms, 338 k-points, bands at 156 k-points): 12 s on 16 vCPUs (Intel Xeon).", "Together these used 11 vCPU-minutes."]}}